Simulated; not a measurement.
{"formula": "AgCu2PS4", "space_group": "Pmn2_1", "property": "a calculation that gave no result", "of": {"calculation": "a search for hops corrected by DFT", "settings": {"ion": "Ag", "by": "interstitial", "directions": 3}}, "method": {"name": "a search for hops corrected by DFT, for the crystal as relaxed in r²SCAN", "program": "UPET 0.3.1, and the DFT code"}, "notes": ["The remaining notes are on the crystal's structure and ground state.", "r²SCAN puts Cu's and Ag's filled d levels too high, so such a compound's gap is typically 0.6 to 1.1 eV too narrow, and can close."], "structure": {"cell": {"a": 7.634, "b": 6.267, "c": 6.176}, "sites": [["Ag", "2a", 0, 0.1481, 0], ["Cu", "4b", 0.2486, 0.3189, 0.501], ["P", "2a", 0, 0.813, 0.5087], ["S", "2a", 0, 0.1344, 0.5936], ["S", "2a", 0, 0.7789, 0.1741], ["S", "4b", 0.2204, 0.6624, 0.6334]], "relaxed_in": "r²SCAN", "starting_structure": "a calculated one from the Materials Project"}, "ground_state": {"method": "r²SCAN", "program": "dft", "energy_above_hull_meV_per_atom": 0, "magnetic_order": "none"}, "notes_on_the_results": {"notes": ["No barrier is given for interstitial Ag in all three directions, since one candidate hop's saddle wasn't reached or wasn't sought, and the learned potential's rough energy halfway along it leaves open that this hop gives a lower path. The search ran in the learned potential PET-MAD, in a supercell of 64 atoms that repeats every 11.6 Å, with the crystal's lattice held. The interstitial is made by adding Ag⁺, against a uniform background charge. As the potential relaxes it, without DFT, the interstitial can rest in several forms. Form A is at (0.44, 0.54, 0.38), with 5 S at 2.57 to 2.92 Å and 3 Cu at 2.67 to 2.87 Å. Form B, which is 0.13 eV higher, is a pair of Ag atoms 2.67 Å apart that share one Ag site. Form C, which is 0.15 eV higher, is a pair of Ag atoms 2.65 Å apart that share one Ag site. Form D, which is 0.16 eV higher, is a pair of Ag atoms 2.66 Å apart that share one Ag site. In r²SCAN, with the potential's correction for the cell's size, form A is the lowest, and form C is 0.16 eV higher and form B is 0.16 eV higher. Energies are counted from the interstitial's lowest form, and the potential's values, with the same correction for the cell's size, are in brackets. Those, and the lengths of the hops, come from structures that the potential relaxed and DFT didn't. The interstitial's hops calculated in r²SCAN are one from form B to form C, of 1.66 Å, with its saddle at 0.16 eV (0.17); one from form C to form D, in which 2 atoms move together, by 1.61 and 1.09 Å, at 0.16 eV (0.17); one from form A to form C, in which 2 atoms move together, by 2.47 and 1.79 Å, at 0.18 eV (0.17); one from form B to form D, of 0.97 Å, at 0.19 eV (0.16); one from form C to form C, in which 3 atoms move together, by 3.29, 1.15 and 1.15 Å, at 0.21 eV (0.23); one from form A to form D, in which 2 atoms move together, by 1.88 and 1.41 Å, at 0.23 eV (0.19); one from form A to form B, in which 2 atoms move together, by 4.22 and 1.31 Å, at 0.23 eV (0.22); one from form A to form C, in which 2 atoms move together, by 4.00 and 1.79 Å, at 0.23 eV (0.23); one from form A to form B, in which 2 atoms move together, by 4.05 and 1.47 Å, at 0.23 eV (0.23). The potential's own energies, on structures that it relaxed and DFT didn't, give 0.23 eV. Taken as they stand, DFT's give a path in all three directions at 0.23 eV, which includes 0.00 eV for the cell's size, from structures that the potential relaxed and DFT didn't. That figure fails a check, so it may be far off, and doesn't count as a value. In the supercell the potential has 0.23 eV for the saddle that limits its own easiest path, and on the same structures, with no atom moved, a second potential, PET-OMat, has 0.20 eV.", "In hindsight, the atoms don't move in step in the hops whose moves are 1.61 and 1.09 Å; and 1.88 and 1.41 Å; and 4.05 and 1.47 Å, though they're said to move together. At the top of each path, at least one of them has under a third of the fastest one's pace, for the length of its move."]}, "run_times": {"this_calculation": ["The learned potential PET-MAD, relaxations and nudged elastic bands for an interstitial's hops (65 atoms, at least 29 paths, minima and saddles relaxed again with 257 atoms): 30 min on 16 vCPUs (Intel Xeon).", "The learned potential PET-MAD, finite-difference Hessian to precondition DFT's steps, 12 runs (65 atoms): 39 to 46 s each on 4 vCPUs (AMD EPYC), summing to 8.8 min.", "r²SCAN single point, 24 runs (65 atoms, 1 k-point, charged cell): 14 to 18 s each on 4 vCPUs (AMD EPYC), summing to 6.3 min.", "Together these used 9.1 vCPU-hours."]}}